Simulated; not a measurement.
{"material": "amorphous Si₇₃C₂₇ at 2.223 g/cm³", "family": "covalent amorphous films", "design": {"base": "Si", "second": "C", "second_percent": 27, "third": null, "third_percent": 0, "fourth": null, "fourth_percent": 0, "packing": 91}, "nominal_atomic_percent": {"C": 27.0, "Si": 73.0}, "method": "One cell of this glass, which learned potentials quenched from the melt and DFT then relaxed. One cell's values scatter about the glass's. Springs hindered gas molecules from forming while it was hot, and where there is Si they also hinder any O from bonding to C or H. The density is an input. So fast a quench leaves far more dangling bonds than a real film has, and the composition may really crystallise or unmix. VASP then calculated the cells in r²SCAN+rVV10 at one k-point, without spin. A cell counts as relaxed if no force is over 0.15 eV/Å. A learned potential proposes how the ions follow a strain or a field, and directions in which it slides are pinned. That can leave one cell's modulus a fifth too high. The moduli are Voigt's averages, an upper bound. Neighbours are counted within 0.4 Å of the sum of their covalent radii but not across four-membered rings, and their means are over the atoms other than hydrogen. The mean bond length averages each kind of bond's median, and leaves out bonds to hydrogen. The formation energy is from the elements' crystals and molecules, whose runs had their own cutoff and k-meshes, with no correction. The electrons' responses are plain r²SCAN's. The spectrum is of independent electrons on a finer mesh, with the empty bands raised by HSE06's shift. The index is at 633 nm, from ε∞ in a finite field, with that spectrum's dispersion. A defect's absorption can pull a cell's index below √ε∞.", "check_against_measurements": {"summary": "Against measurements on deposited films, at their measured densities, this method's mean error, and its root-mean-square error in a change, were: Young's modulus 15% high and 31% (9 cases, and 4 with no value); index 31% high and 76% (10 cases, and 7 with no value); dielectric constant κ 4% low and 23% (13 cases, and 1 with no value). Over amorphous materials of all sorts, they were 1% high and 2% for 50 bond lengths, and 1% high and 13% for 53 coordination numbers. The index did no better than predicting no change. No formation energy or thermal conductivity was compared.", "properties": {"Young's modulus": {"bar": "missed, with an error in a change of 31%, against a bar of 22% and 143% for predicting no change", "least_change_taken_as_resolved": "37%"}, "dielectric constant κ": {"bar": "missed, with an error in a change of 23%, against a bar of 15% and 40% for predicting no change", "least_change_taken_as_resolved": "27%"}, "mean bond length": {"bar": "missed, with an error in a change of 2.7% among films, against a bar of 2% and 22% for predicting no change", "least_change_taken_as_resolved": "4%"}, "mean coordination number": {"bar": "missed, with an error in a change of 13% (15% among films), against a bar of 10% and 69% for predicting no change", "least_change_taken_as_resolved": "17%"}}, "failed": {"refractive index": "an error in a change of 76%, against a bar of 3.5% and 18% for predicting no change"}}, "atoms_in_the_cell": {"C": 27, "Si": 73}, "density_g_per_cm3": 2.223, "youngs_modulus_gpa": 130.128, "mean_coordination": 3.8, "mean_bond_length_angstrom": 2.157, "formation_energy_ev_per_atom": 0.308, "pressure_gpa": -8.376, "bulk_modulus_gpa": 60.593, "shear_modulus_gpa": 56.97, "hse06_gap_between_levels_at_gamma_ev": 0.269, "failures": ["It gave no response to a field. Its gap in r²SCAN is under 0.25 eV, which is too narrow for a finite field."], "structure_from_the_learned_potential": {"cubic_cell_side_angstrom": 12.105, "positions_angstrom": {"C": [[5.443, 10.536, 6.849], [0.381, 9.311, 10.783], [5.332, 1.414, 1.592], [12.092, 1.363, 2.45], [10.265, 0.641, 7.834], [0.778, 11.144, 7.916], [7.747, 9.987, 4.722], [7.936, 0.98, 3.529], [2.598, 0.531, 3.347], [11.682, 5.159, 5.906], [2.759, 1.102, 9.352], [10.131, 11.517, 3.651], [10.242, 2.206, 5.134], [3.646, 3.787, 6.956], [5.258, 11.78, 4.204], [0.741, 2.476, 7.484], [3.333, 9.821, 2.542], [1.463, 2.965, 4.707], [7.497, 11.018, 1.802], [2.672, 3.273, 1.979], [0.316, 10.262, 2.002], [9.729, 8.702, 2.633], [2.726, 10.273, 5.534], [11.875, 9.426, 5.075], [4.623, 2.669, 4.281], [0.372, 0.309, 5.476], [3.346, 0.862, 6.302]], "Si": [[11.645, 4.781, 2.28], [0.678, 5.433, 0.235], [4.369, 5.703, 9.835], [2.773, 5.014, 8.156], [5.912, 3.167, 0.809], [7.718, 4.729, 0.929], [11.697, 6.551, 7.115], [0.801, 7.991, 4.376], [0.868, 3.596, 9.044], [11.234, 0.839, 4.167], [3.196, 3.787, 5.013], [6.341, 0.884, 9.04], [8.638, 2.677, 3.986], [3.701, 11.144, 6.915], [4.854, 0.175, 0.171], [6.312, 5.815, 8.395], [10.691, 6.425, 9.309], [6.199, 7.683, 2.385], [9.53, 7.333, 3.958], [11.639, 10.302, 0.16], [2.436, 11.32, 8.878], [9.584, 3.641, 1.945], [6.789, 1.849, 6.974], [9.227, 1.191, 6.472], [0.985, 2.993, 2.86], [1.947, 1.155, 4.992], [11.646, 7.613, 11.209], [6.241, 3.791, 4.484], [4.997, 1.176, 5.408], [8.57, 8.572, 5.763], [5.639, 4.014, 6.864], [6.69, 10.689, 0.082], [1.68, 8.887, 2.358], [1.407, 1.859, 10.571], [3.405, 4.982, 2.641], [10.043, 11.8, 9.369], [2.876, 8.356, 5.423], [2.3, 9.682, 10.835], [5.965, 8.311, 0.112], [0.909, 10.694, 5.944], [5.915, 5.215, 2.589], [3.83, 1.933, 2.699], [4.412, 3.671, 11.161], [11.522, 6.048, 4.29], [7.917, 9.432, 2.871], [10.621, 1.55, 1.184], [11.057, 9.967, 3.36], [4.527, 8.682, 3.65], [12.028, 0.71, 7.327], [2.426, 6.826, 1.139], [6.387, 0.286, 2.782], [12.089, 3.365, 5.891], [3.041, 10.88, 0.821], [8.354, 6.666, 9.47], [2.716, 2.09, 7.578], [7.341, 7.918, 7.742], [1.951, 7.083, 7.264], [5.906, 10.242, 5.085], [6.528, 10.051, 8.175], [9.022, 0.085, 2.249], [4.405, 1.412, 10.253], [11.664, 10.038, 8.894], [9.928, 8.438, 0.692], [7.663, 11.305, 9.946], [11.413, 0.493, 11.275], [3.775, 7.623, 11.336], [3.475, 11.112, 3.892], [10.838, 8.733, 6.56], [1.258, 12.035, 2.103], [11.402, 4.565, 10.513], [7.987, 7.033, 11.822], [8.627, 11.704, 4.765], [2.302, 3.46, 0.117]]}}, "structure_relaxed_by_dft": {"cubic_cell_side_angstrom": 12.105, "positions_angstrom": {"C": [[5.446, 10.521, 6.841], [0.371, 9.325, 10.746], [5.334, 1.416, 1.587], [12.095, 1.385, 2.455], [10.29, 0.683, 7.847], [0.785, 11.149, 7.903], [7.743, 10.001, 4.715], [7.931, 0.996, 3.56], [2.597, 0.522, 3.348], [0.021, 5.355, 5.981], [2.756, 1.084, 9.365], [10.135, 11.545, 3.653], [10.232, 2.249, 5.136], [3.676, 3.734, 6.992], [5.248, 11.775, 4.206], [0.784, 2.464, 7.504], [3.324, 9.822, 2.514], [1.521, 2.966, 4.722], [7.503, 11.049, 1.804], [2.683, 3.272, 1.99], [0.293, 10.289, 1.984], [9.722, 8.697, 2.664], [2.718, 10.214, 5.549], [11.864, 9.452, 5.08], [4.647, 2.667, 4.291], [0.381, 0.326, 5.472], [3.35, 0.825, 6.306]], "Si": [[11.663, 4.786, 2.337], [0.687, 5.367, 0.28], [4.336, 5.735, 9.827], [2.747, 4.91, 8.22], [5.883, 3.166, 0.792], [7.704, 4.705, 0.913], [11.554, 6.72, 7.264], [0.798, 8.059, 4.294], [0.873, 3.545, 9.099], [11.239, 0.865, 4.174], [3.239, 3.768, 5.039], [6.348, 0.922, 9.033], [8.635, 2.706, 4.012], [3.692, 11.121, 6.91], [4.843, 0.166, 0.166], [6.275, 5.832, 8.372], [10.611, 6.445, 9.401], [6.242, 7.701, 2.411], [9.393, 7.195, 3.904], [11.609, 10.32, 0.149], [2.441, 11.312, 8.881], [9.589, 3.662, 1.975], [6.814, 1.847, 6.938], [9.229, 1.202, 6.488], [1.001, 2.997, 2.886], [1.965, 1.142, 4.994], [11.633, 7.637, 11.204], [6.265, 3.808, 4.495], [4.987, 1.163, 5.407], [8.59, 8.578, 5.731], [5.65, 4.001, 6.899], [6.692, 10.699, 0.08], [1.651, 8.905, 2.316], [1.404, 1.809, 10.624], [3.429, 4.998, 2.616], [10.053, 11.818, 9.373], [2.855, 8.239, 5.358], [2.299, 9.691, 10.848], [5.962, 8.322, 0.136], [0.915, 10.701, 5.938], [5.939, 5.254, 2.596], [3.832, 1.925, 2.711], [4.374, 3.672, 11.13], [11.578, 6.151, 4.284], [7.921, 9.451, 2.863], [10.604, 1.57, 1.2], [11.041, 9.975, 3.369], [4.518, 8.664, 3.628], [12.05, 0.718, 7.316], [2.409, 6.836, 1.109], [6.395, 0.299, 2.803], [0.131, 3.42, 5.938], [3.039, 10.888, 0.822], [8.294, 6.674, 9.47], [2.741, 2.052, 7.587], [7.347, 7.909, 7.716], [1.679, 6.446, 6.755], [5.891, 10.215, 5.049], [6.612, 10.082, 8.097], [9.018, 0.109, 2.273], [4.399, 1.405, 10.253], [11.637, 10.058, 8.885], [9.931, 8.419, 0.738], [7.685, 11.346, 9.959], [11.385, 0.489, 11.297], [3.775, 7.637, 11.33], [3.473, 11.095, 3.889], [10.798, 8.831, 6.57], [1.247, 12.044, 2.092], [11.406, 4.59, 10.54], [7.95, 7.041, 11.815], [8.632, 11.716, 4.785], [2.28, 3.418, 0.126]]}}, "run_times": ["melt and quenches on learned NEPs in LAMMPS, and an anneal on PET-MAD-S 1.6, 6 runs (100 atoms): 2,265 to 2,629 s each on 4 vCPUs (Intel Xeon).", "r²SCAN+rVV10 relaxation in VASP, 6 runs (100 atoms): 447 to 1,144 s each on 16 vCPUs (AMD EPYC).", "r²SCAN response to a field in VASP, 2 runs (100 atoms): 1,605 to 3,091 s each on 16 vCPUs (AMD EPYC, Intel Xeon).", "r²SCAN+rVV10 force constants in VASP, 2 runs (100 atoms): 826 to 873 s each on 16 vCPUs (AMD EPYC).", "r²SCAN+rVV10 elastic constants in VASP, 6 runs (100 atoms): 1,122 to 1,852 s each on 16 vCPUs (AMD EPYC, Intel Xeon).", "HSE06 levels in VASP, 4 runs (100 atoms): 111 to 204 s each on 16 vCPUs (AMD EPYC, Intel Xeon).", "r²SCAN optical spectrum in VASP, 4 runs (100 atoms): 451 to 651 s each on 16 vCPUs (AMD EPYC, Intel Xeon).", "r²SCAN response to a field in VASP, with no result, 2 runs: 90 to 245 s each on 16 vCPUs (AMD EPYC)."]}